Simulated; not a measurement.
{"formula": "AgBiCdF6", "space_group": "P-6", "property": "refractive index and optical absorption", "method": {"name": "r²SCAN by independent particles, moved to HSE06's gap, without excitons, local fields, phonons or spin–orbit coupling", "program": "dft", "known_error": "In our tests on 54 crystals with direct gaps over 1.2 eV, it missed the refractive index measured below the gap by 3% on average, while Abbe numbers were about a quarter too high, and absorption near the edge was often only half the measured."}, "notes": ["If p, d or f levels of Bi form a band edge, spin–orbit coupling mixes them, which can brighten a weak or forbidden transition, though not one that parity forbids, and can shrink the spread between polarisations.", "The onsets share the error of HSE06's gap. In our tests on 56 compounds of Tl, Pb or Bi, HSE06 without spin–orbit coupling missed the measured gap by 0.5 eV on average, and was usually too wide.", "The remaining notes are on the crystal's structure and ground state.", "r²SCAN puts Cu's and Ag's filled d levels too high, so such a compound's gap is typically 1 to 2 eV too narrow, and can close.", "With spin–orbit coupling a gap in r²SCAN is usually too narrow, so it needn't be nearer the real one than the gap without."], "caution": "Some of these results are doubtful; see the notes after them.", "values": {"refractive_index_at_long_wavelengths": 1.77, "electronic_permittivity": 3.13, "refractive_index_at_589_nm": 1.79, "refractive_index_at_589_nm_by_polarisation": {"across c": 1.79, "along c": 1.81}, "birefringence_at_long_wavelengths": 0.021, "birefringence_at_589_nm": 0.021, "abbe_number": 46, "onset_of_direct_absorption_at_1_per_μm_eV": 5.18, "onset_above_band_gap_eV": 0.23, "onset_of_direct_absorption_at_10_per_μm_eV": 6.39, "direct_absorption_at_589_nm_per_μm": 0, "efficiency_of_an_ideal_solar_cell_0.5_μm_thick_by_direct_absorption_percent": 0.0}, "structure": {"cell": {"a": 6.187, "c": 3.547}, "sites": [["Ag", "1a", 0, 0, 0], ["Bi", "1c", "1/3", "2/3", 0], ["Cd", "1f", "2/3", "1/3", 0.5], ["F", "3j", 0.413, 0.0848, 0], ["F", "3k", 0.0896, 0.7045, 0.5]], "relaxed_in": "r²SCAN", "starting_structure": "a calculated one, made by putting other elements into a structure from the Materials Project or the Crystallography Open Database and relaxing it with the learned potential PET-OMat"}, "ground_state": {"method": "r²SCAN", "program": "dft", "energy_above_hull_meV_per_atom": 0, "magnetic_order": "none"}, "notes_on_the_results": {"notes": ["Every transition is moved up by 1.39 eV, which makes the least direct gap 5.14 eV, as in HSE06. The band gap in HSE06 is 4.95 eV, and without phonons nothing is absorbed between the two.", "The transition across r²SCAN's least direct gap, at M, is weak: its Kane energy 2|p|²/m is 0.15 eV, as a mean over polarisations (0.23 across c and 0.00 along c). The first transition at that point whose mean Kane energy is 1 eV or more lies 1.25 eV higher.", "Some polarisation reaches 1 per μm at 5.16 eV, and at 5.37 eV all of them do, a spread of 0.21 eV. By axis, it is first reached at 5.16 eV across c and 5.37 eV along c.", "Up to 12 eV, the mean ε₂, smoothed by 0.1 eV, has 5 peaks, of which the lowest in energy and the most prominent are 2.3 at 7.0 eV, 3.3 at 8.1 eV, 4.0 at 9.0 eV and 3.4 at 10.0 eV.", "Spin–orbit coupling, which is left out, narrows the least direct gap by 0.56 eV, and may move the onsets by as much.", "The remaining notes are on the crystal's structure and ground state.", "The crystal's relaxation began in space group P3 with 9 atoms in the primitive cell, and ended within 0.03 Å of the higher symmetry of space group P-6."]}, "run_times": {"this_property": ["HSE06 single point with band energies (9 atoms, 45 k-points, bands at 5 k-points): 29 s on 16 vCPUs (Intel Xeon).", "r²SCAN single point with independent-particle optics (9 atoms, 162 k-points, 75 bands, k·p interpolation between the k-points): 47 s on 4 vCPUs (Intel Xeon).", "r²SCAN single point with independent-particle optics (9 atoms, 162 k-points, 1 k-point for the optics, 16 empty bands): 22 s on 4 vCPUs (Intel Xeon).", "Together these used 12 vCPU-minutes."]}}